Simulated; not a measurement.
{"formula": "Sm2NiSnO6", "space_group": "P2_1/c", "property": "orbital make-up of the electronic states", "method": {"name": "r²SCAN+U (U = 2.4 eV on Ni), with Löwdin's projections of the states", "program": "our DFT code", "known_error": "In our tests on eleven compounds of Cr to Ni, VASP's U, which acts on other orbitals than our DFT code's, gave the d states 1 to 9 points more of the valence edge, in one made the lowest empty state another band's, and moved the d states' centre up by up to 0.4 eV and the anion's p down by up to 0.6 in the five where those were compared, while another choice of orbitals often changes a share by 10 to 60% of itself."}, "notes": ["Our DFT code projects the states on free atoms' orbitals, made orthogonal by Löwdin's method, and our own script averages over energy, so counts and shares are approximate.", "A shell's centre is the mean energy of the middle 80% of its filled states, over all its element's atoms, and its marks are the means around their 10% and 90% points. Its count includes its share of the bonds, so a formally empty shell has one too.", "What a shell has below the lowest energy that is counted, as in the 2s bands of N, O and F, is left out, so its count can be short.", "Energies are from the valence-band top, and states are counted down to −12 eV, or −17 for Sn 5s. A shell may have gaps between its marks, so its centre is a mean and needn't be a level. Weight in a distant band can pull a mark far out, and the centre too.", "The U lowers the filled states of the shell that it acts on and raises the empty ones, so these figures depend on its size.", "The shares of the highest filled and the lowest empty state are means over any states that are degenerate with them. Those within 0.3 eV can differ, since a flatter band nearby can outweigh that state.", "The rest of the states lies in shells that aren't named, such as most elements' outer s, or in no orbital, as between the atoms. Most metals' empty p shells aren't projected on, so their neighbours' counts and shares take in part of that weight.", "The d shell of Sm is wide enough to take in part of the neighbours' states, so its weight in the filled states can be too high.", "These states are calculated without spin–orbit coupling, which would split Sn 5p.", "The remaining notes are on the crystal's structure and ground state.", "Sm is calculated as trivalent, with its 4f electrons held in the core, so their moment and levels are left out. Its PAW file is pslibrary's, regenerated with an added f projector that was set by agreement with VASP.", "Sm's empty 4f level may really lie below the conduction band, and narrow the gap.", "In our tests on oxides of divalent Mn or Ni, the gap in r²SCAN with a U was mostly too narrow, by up to 1.8 eV.", "The ground state's values with spin–orbit coupling are our DFT code's without it, plus the changes that VASP finds in r²SCAN+U, since our DFT code can't add it with our PAW files that hold 4f electrons in the core.", "r²SCAN+U can choose the wrong magnetic order, or give one to a crystal that really has none."], "structure": {"cell": {"a": 5.455, "b": 5.754, "c": 9.496, "beta": 124.2}, "sites": [["Sm", "4e", 0.2291, 0.0655, 0.7491], ["Ni", "2a", 0, 0, 0], ["Sn", "2d", 0.5, 0, 0.5], ["O", "4e", 0.139, 0.1941, 0.4435], ["O", "4e", 0.2492, 0.7008, 0.4406], ["O", "4e", 0.3641, 0.041, 0.2509]], "relaxed_in": "r²SCAN+U (U = 2.4 eV on Ni)", "starting_structure": "a calculated one from the Alexandria database"}, "values": {"filled_shells": {"Sm 5d": {"electrons_per_atom": 1.2, "centre_eV": -2.94, "lower_mark_eV": -5.0, "upper_mark_eV": -1.3}, "Ni 3d": {"electrons_per_atom": 8.2, "centre_eV": -2.52, "lower_mark_eV": -4.8, "upper_mark_eV": -0.7}, "Sn 5s": {"electrons_per_atom": 0.6, "centre_eV": -6.7, "lower_mark_eV": -7.7, "upper_mark_eV": -4.0}, "Sn 5p": {"electrons_per_atom": 0.9, "centre_eV": -4.09, "lower_mark_eV": -5.2, "upper_mark_eV": -2.1}, "O 2p": {"electrons_per_atom": 5.0, "centre_eV": -2.36, "lower_mark_eV": -4.8, "upper_mark_eV": -0.8}}, "shares_within_0.3_eV_of_the_valence_band_top_percent": {"O 2p": 72, "Ni 3d": 23, "Sm 5d": 2, "the rest": 3}, "shares_within_0.3_eV_of_the_conduction_band_bottom_percent": {"Ni 3d": 72, "O 2p": 10, "Sn 5s": 7, "Sm 5d": 3, "Sn 5p": 1, "the rest": 7}, "shares_of_the_highest_filled_state_percent": {"O 2p": 73, "Ni 3d": 23, "Sm 5d": 1, "the rest": 3}, "shares_of_the_lowest_empty_state_percent": {"Ni 3d": 71, "Sn 5s": 12, "O 2p": 8, "Sm 5d": 4, "the rest": 6}}, "ground_state": {"method": "r²SCAN+U", "program": "our DFT code", "energy_above_hull_meV_per_atom": 21, "magnetic_order_without_4f_moments": "antiferromagnetic"}, "run_times": {"this_property": ["Our DFT code, r²SCAN+U single point with density of states (40 atoms, 4×4×4 k-mesh, 7×7×7 k-mesh for the density of states, spin-polarised): 4.3 min on 16 vCPUs (AMD EPYC)."]}}